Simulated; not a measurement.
{"formula": "K3AgSe4", "space_group": "Immm", "property": "electric field gradients and quadrupole couplings", "method": {"name": "r²SCAN+rVV10", "program": "dft", "known_error": "In our tests on 74 crystals, 83 quadrupole couplings of various elements lay typically 10% from the measured ones, and within 25% four times in five, though small ones can be far off."}, "notes": ["The gradients are for atoms at rest. Vzz is the tensor's principal value of largest size. A coupling is the size of eQVzz/h, for the isotope's tabulated quadrupole moment Q (Stone, IAEA, INDC(NDS)-0833, 2021). A site's number counts its element's sites in the structure's order."], "caution": "Some of these results are doubtful; see the notes after them.", "structure": {"cell": {"a": 4.966, "b": 5.785, "c": 17.175}, "sites": [["K", "2a", 0, 0, 0], ["K", "4j", 0.5, 0, 0.3015], ["Ag", "2c", 0.5, 0.5, 0], ["Se", "8l", 0, 0.287, 0.3789]], "relaxed_in": "r²SCAN+rVV10", "starting_structure": "a calculated one from the Alexandria database"}, "values": {"sites": {"K1": {"Vzz_1e21_V_per_m2": -0.85, "asymmetry": 0.91, "Vzz_axis": "along a", "isotope": "39K", "quadrupole_coupling_size_MHz": 1.24, "highest_NQR_line_MHz": 0.699}, "K2": {"Vzz_1e21_V_per_m2": -0.22, "asymmetry": 0.58, "Vzz_axis": "along a", "isotope": "39K", "quadrupole_coupling_size_MHz": 0.324, "highest_NQR_line_MHz": 0.171}, "Ag": {"Vzz_1e21_V_per_m2": 12.7, "asymmetry": 0.02}, "Se": {"Vzz_1e21_V_per_m2": 54.8, "asymmetry": 0.34}}}, "ground_state": {"method": "r²SCAN+rVV10", "program": "dft", "energy_above_hull_meV_per_atom": 84, "magnetic_order": "none"}, "notes_on_the_results": {"notes": ["At K2, a coarser mesh of k-points changes the gradient by 12%.", "At Ag and Se, a coarser mesh of k-points may change the gradient by up to a quarter, or by 0.04 × 10²¹ V/m² where it is small.", "Where the asymmetry is near 1, Vzz's sign and axis say little."]}, "run_times": {"this_property": ["r²SCAN+rVV10 single point with electric field gradients, 2 runs (8 atoms): 18 s (784 k-points) and 28 s (1,875 k-points) on 16 vCPUs (Intel Xeon)."]}}